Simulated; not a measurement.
{"formula": "La3NiAu", "space_group": "C2/m", "property": "plasma frequency and Fermi velocity", "method": {"name": "r²SCAN", "program": "The DFT code and BoltzTraP2 26.3.1", "known_error": "In our tests on 28 metals, its plasma frequencies missed the measured ones by 13% in the median and were mostly too high, most of all in the magnets Fe and FeSn, at 1.7 and 2.6 times the measured."}, "notes": ["BoltzTraP2 interpolated the bands from 1602 irreducible k-points. The sums over the Fermi surface are at 300 K, without spin–orbit coupling. The plasma frequency is Drude's, unscreened. All electrons are taken to have one mean free path λ, which isn't calculated. Correlations that make electrons heavier are left out.", "These are the figures of the magnetic order that is given, and can change much with that order."], "caution": "The crystal's structure or ground state is in some doubt; see the notes after the results.", "values": {"plasma_frequency_eV": 2.17, "rms_fermi_velocity_1e5_m_per_s": 2.63, "resistivity_times_mean_free_path_1e-16_ohm_m2": 29.9, "lowest_plasma_frequency_eV": 1.86, "highest_plasma_frequency_eV": 2.45, "resistivity_times_mean_free_path_along_best_axis_1e-16_ohm_m2": 23.2, "resistivity_times_mean_free_path_along_worst_axis_1e-16_ohm_m2": 38.9, "spin_polarisation_of_current_percent": -13}, "structure": {"cell": {"a": 16.359, "b": 4.023, "c": 8.595, "beta": 94.76}, "sites": [["La", "4i", 0.0497, 0, 0.3115], ["La", "4i", 0.2395, 0, 0.7019], ["La", "4i", 0.3924, 0, 0.0366], ["Ni", "4i", 0.213, 0, 0.0698], ["Au", "4i", 0.4033, 0, 0.4199]], "relaxed_in": "r²SCAN", "starting_structure": "a calculated one from the Alexandria database"}, "ground_state": {"method": "r²SCAN", "program": "dft", "energy_above_hull_meV_per_atom": 17, "magnetic_order": "ferromagnetic", "kind_of_order_is_decided_in_this_method": false}, "notes_on_the_results": {"notes": ["The plasma frequency is 2.45 eV along b, 2.15 at 28° from the normal to the ab plane and 1.86 along [10−1], with a root mean square of 2.17.", "The resistivity times λ is 23.2 × 10⁻¹⁶ Ω m² along b, 31.7 at 20° from the normal to the ab plane and 38.9 at 20° from a, with a harmonic mean of 29.9.", "The mean plasma frequency is 1.43 eV for the majority spin and 1.63 eV for the minority spin, which add in squares. In these sums the two spins have 0.36 and 0.37 states per eV and atom, with root-mean-square velocities of 2.46 and 2.79 × 10⁵ m/s. With one relaxation time, the current's spin polarisation is 13%, in favour of the minority spin.", "The remaining notes are on the crystal's structure and ground state.", "The magnetic order is undecided, since a rougher run with opposed spins, which are slight within the atomic spheres, ended near or below parallel spins and wasn't followed up. DFT often gives a metal weak moments that the real one lacks, so this one's may not be real."]}, "run_times": {"this_property": ["r²SCAN single point with band energies, 9 runs (10 atoms, 360 k-points, spin-polarised): from 83 s (bands at 213 k-points) to 2.6 min (bands at 534 k-points) on 16 vCPUs, summing to 16 min.", "BoltzTraP2, band interpolation and Boltzmann transport, 4 runs (10 atoms): from 4 s (14 bands, 80 irreducible k-points) to 12 s (15 bands, 1,602 irreducible k-points) on 4 vCPUs (AMD EPYC), summing to 25 s.", "Together these used 4.3 vCPU-hours."]}}